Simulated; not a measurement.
{"fragment": "CHCH(C)O", "formula": "C3H2O", "face": "Rh(211)", "about": "Part of a network of reactions for the thermal atomic layer deposition of Rh on itself. The slab was cut from the crystal at rev-vdW-DF2's lattice (a = 3.811 Å), and is 8.4 Å thick, with its lowest 50% of atoms held. It has (111) terraces three atoms wide, between (100) steps. In rev-vdW-DF2's tests of this slab with Cl, CO and an adatom, a finer k-mesh than the energies' moved an energy of adsorption by up to 0.02 eV (1.3%), a wider cell (where the site was the same) by 0.006 eV (0.4%), and more held layers by 0.03 eV (1.7%), where the percentages are of those energies' mean size. The clean slab has no moment in rev-vdW-DF2, but r²SCAN+rVV10 has a magnetic state that is 2 meV an atom lower, which isn't used.", "method": "Plane-wave PAW DFT. rev-vdW-DF2 made the structures and vibrations, from starts that learned potentials proposed, and r²SCAN+rVV10, optB88-vdW and RPBE are single points on those structures. optB88-vdW is close kin to rev-vdW-DF2, so their agreement shows little, and RPBE has no dispersion, so it binds large fragments too weakly. A star marks what is adsorbed. Each fragment is alone in its cell on a clean face, where a film that grows is crowded and rough. Energies are electronic, with no zero-point energy unless they say so. The slab is Rh72, with its lowest 36 atoms held, in a cell of 1.07 nm² by 25 Å, with a dipole correction. Its k-mesh is 2×2 shifted for structures and 3×3 for energies, which are extrapolated from a Gaussian smearing of 0.2 eV. Each energy had a search for lower electronic states. rev-vdW-DF2's also tested for a magnet, and the other methods have spin only where it found one. Free molecules and solids were relaxed in rev-vdW-DF2 too, in cells and meshes of their own, and each method has one cutoff for them and the slab. Atoms count as bonded within 1.22 times the sum of their covalent radii plus 0.1 Å, and hollows of different stacking aren't told apart. Wavenumbers are with the slab held still, so by the reduced mass the stretch of a bond to one of its atoms is too low, by up to about half where that atom is much the lighter.", "search": "The learned potential PET-MAD relaxed 112 starts, which were made by docking it at random sites. It then tried 64 changes to the lowest. Another learned potential relaxed 144 more starts. DFT relaxed 4 of the proposed structures.", "known_errors": ["Against 9 binding energies of H, O and small molecules on Ru, Rh and Ir, derived from measurements, the mean absolute error was 0.33 eV (29% of the mean size) in rev-vdW-DF2, 0.49 (43%) in r²SCAN+rVV10, 0.33 (29%) in optB88-vdW and 0.29 (25%) in RPBE. In rev-vdW-DF2, all of them were too strong. RPBE's error is mostly that of NH₃ and two alkanes, which it binds too weakly or not at all. In rev-vdW-DF2, 7 differences between them of over 0.2 eV (0.61 on average) were 25% off, and 100% had the right sign. So rev-vdW-DF2 missed our pass mark (0.2 eV and 25%, with differences under 50% off and 85% right in sign). Trends between faces are barely tested. No measured case had a halogen, a precursor or a large ligand, or was on Mo or a compound.", "A random 75 early fragments were searched again, about three times as hard and from another seed. In rev-vdW-DF2 that found a state over 0.1 eV lower (3% of a mean formation energy) in 6 of them, by at most 0.8 eV. The larger ones among them had had about 50 to 65 starts on PET-MAD, where later ones have 112."], "first_starts_that_became_something_else_on_PET-MAD": {"CCHCHO*": 11, "CHC(C)O* + H*": 7, "CHCCHO*": 7, "cyclo[CH(C)CHO]*": 4, "others": 13}, "formation_energy_eV": {"reaction": "3 CH4(g) + H2O(g) → CHCH(C)O* + 6 H2(g)", "rev-vdW-DF2": 3.8, "r²SCAN+rVV10": 4.08, "optB88-vdW": 3.87, "RPBE": 5.36, "range": "1.56 eV, 36% of their mean size (0.28 eV without RPBE)", "signs": "agree"}, "in_rev-vdW-DF2": {"bonded": "C to 3 Rh; C to 2 Rh; O to 1 Rh", "bonds_to_the_slab_Å": {"C1–Rh(s)": [1.96, 1.97, 2.04], "C4–Rh(s)": [2.05, 2.07], "O6–Rh(s)": [1.95]}, "own_bonds_Å": {"C1–C2": 1.54, "C2–H3": 1.11, "C2–C4": 1.57, "C4–H5": 1.11, "C2–O6": 1.41}, "bader_charge_e": -0.83, "bader_charges_e": {"C1": -0.34, "C2": 0.56, "H3": 0.04, "C4": -0.24, "H5": 0.04, "O6": -0.89}, "work_function_eV": {"clean": 5.15, "with_it": 5.14}, "d_band_centre_of_the_bonded_atoms_when_clean_eV": -1.78, "largest_move_of_a_slab_atom_Å": 0.19, "wavenumbers_cm-1": "164 276 320 426 446 480 503 568 658 708 859 880 912 1082 1166 1232 2860 2916", "poses_and_their_eV_above_it_on_the_structures_mesh": [["C to 3 Rh; C to 2 Rh; O to 1 Rh", 0.0], ["C to 3 Rh; C to 2 Rh; O to 2 Rh", 0.05], ["C to 3 Rh; C to 2 Rh; O to 2 Rh", 0.13], ["C to 3 Rh; C to 2 Rh; O to 1 Rh", 0.15]], "structure_Å": "C1 0.00 0.00 0.20; C2 -1.07 -0.27 1.28; H3 -0.80 0.22 2.24; C4 -2.40 0.33 0.73; H5 -2.82 1.09 1.41; O6 -1.20 -1.65 1.54; Rh(s) -0.50 -0.93 -1.46; Rh(s) 1.90 -0.07 -0.54; Rh(s) -0.13 1.75 -0.66; Rh(s) -2.56 0.85 -1.25; Rh(s) -3.93 -0.89 0.04; Rh(s) -1.89 -2.67 0.04"}, "run_times": ["a search for a fragment's poses with the learned potential PET-MAD (78 atoms): 548 s on 16 vCPUs (AMD EPYC).", "relaxations with a learned potential, and not DFT (78 atoms): 19 s on one shared H100.", "rev-vdW-DF2 relaxation of a slab, 5 runs (72 to 78 atoms): 34 to 223 s each on 16 vCPUs (AMD EPYC, Intel Xeon).", "rev-vdW-DF2 single point on a slab, with a search for lower electronic states, 4 runs (72 to 78 atoms): 25 to 492 s each on 16 vCPUs (AMD EPYC, Intel Xeon).", "r²SCAN+rVV10 single point on a slab, with a search for lower electronic states, 2 runs (72 to 78 atoms): 122 to 303 s each on 16 vCPUs (AMD EPYC, Intel Xeon).", "optB88-vdW single point on a slab, with a search for lower electronic states, 2 runs (72 to 78 atoms): 38 to 57 s each on 16 vCPUs (AMD EPYC).", "RPBE single point on a slab, with a search for lower electronic states, 2 runs (72 to 78 atoms): 29 to 57 s each on 16 vCPUs (AMD EPYC, Intel Xeon).", "rev-vdW-DF2 force constants of an adsorbate by finite differences in the DFT code (78 atoms): 846 s on 16 vCPUs (Intel Xeon)."]}